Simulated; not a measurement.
{"formula": "AuPSe", "space_group": "Pca2_1", "property": "one free layer's structure and bands, and the energy to peel it off the crystal", "method": {"name": "r²SCAN+rVV10, with HSE06 for the gap that is marked so", "program": "dft", "known_error": "In our tests its exfoliation energies lay within the wide scatter of measurements for three crystals and 35% under the one measurement for a fourth, the gaps of 11 monolayers were on average a fifth narrower than tunnelling spectra give on a substrate (which itself narrows them), and the ionisation energies of three dichalcogenides were within 0.15 eV of the usual values on a substrate, so that with the narrow gaps their affinities came out 0.4 to 0.6 eV too large, while wide-gap BN's ionisation energy was 1.5 eV too small. Those tests were all without HSE06."}, "notes": ["Energies are for each Å² that the layer has in the crystal.", "X lies along the layer's a, and Y along its b.", "Here k is in the reciprocal vectors of the layer's cell.", "The layer's other figures leave out spin–orbit coupling.", "The layer was relaxed with about 14 Å of vacuum between its images, keeping its symmetry, and wasn't tested for distortions or unstable vibrations. Its cell is converged to about 0.3% by its stress, with any steps made between relaxations in fixed cells.", "The space group and the ground state are the bulk crystal's, as are the sizes of the errors in the later notes, though their warnings about the method hold for the layer too."], "caution": "Some of these results are doubtful; see the notes after them.", "values": {"exfoliation_energy_meV_per_Å2": 26.8, "exfoliation_energy_meV_per_atom": 148, "layer_band_gap_eV": 1.34, "layer_gap_is_direct": false, "layer_least_direct_gap_eV": 1.64, "layer_valence_top_at": "a point 0.8 of the way from Γ to Y", "layer_conduction_bottom_at": "a point near k = (0.33, 0.5)", "layer_band_gap_hse06_eV": 1.74, "layer_band_gap_with_spin_orbit_eV": 1.31, "layer_ionisation_energy_eV": 5.46, "layer_electron_affinity_eV": 4.12, "layer_magnetic_order": "none", "layer_thickness_between_outermost_nuclei_Å": 1.66, "layer_strain_when_freed_percent": {"least": -2.3, "greatest": -0.9}, "layer_spacing_in_the_crystal_Å": 3.98, "shortest_contact_between_layers_Å": 3.33}, "structure": {"free_layer": {"layer_group_in_its_standard_setting": "p2_111", "cell": {"a": 5.557, "b": 5.797, "gamma": 90.0}, "columns": ["element", "x", "y", "height_Å"], "atoms": [["Au", 0.5462, 0.2338, -0.008], ["Au", 0.0462, 0.7662, 0.008], ["P", 0.6522, 0.8611, -0.755], ["P", 0.1522, 0.1389, 0.755], ["Se", 0.9597, 0.3576, -0.829], ["Se", 0.4597, 0.6424, 0.829]], "relaxed_in": "r²SCAN+rVV10"}, "bulk_crystal": {"cell": {"a": 7.961, "b": 5.852, "c": 5.685}, "sites": [["Au", "4a", 0.0022, 0.2317, 0], ["P", "4a", 0.0927, 0.1363, 0.3881], ["Se", "4a", 0.0931, 0.6418, 0.0922]], "relaxed_in": "r²SCAN+rVV10", "starting_structure": "a calculated one from the Alexandria database"}}, "ground_state": {"method": "r²SCAN+rVV10", "program": "dft", "energy_above_hull_meV_per_atom": 61, "magnetic_order": "none"}, "notes_on_the_results": {"notes": ["Where the edges lie is less sure than the gap, since other valleys may come close.", "In HSE06, by the DFT code, at the same positions and without spin–orbit coupling, the layer's gap is 1.74 eV, indirect by 0.32 eV. The crystal's gap in HSE06 is 0.71 eV.", "In the DFT code's r²SCAN+rVV10, the layer's gap is 1.31 eV with spin–orbit coupling and 1.34 eV without.", "The shortest contact between the crystal's layers is Au–P, which may be partly a chemical bond, unlike those in the van der Waals crystals of our tests.", "The remaining notes are on the crystal's structure and ground state.", "In r²SCAN+rVV10, a gap as narrow as this crystal's is often half the real one, or less."]}, "run_times": {"this_property": ["r²SCAN+rVV10 single point, 4 runs: from 13 s (6 atoms, 36 k-points, cell with vacuum) to 25 s (12 atoms, 180 k-points) on 4 vCPUs (Intel Xeon), summing to 69 s.", "r²SCAN+rVV10 single point, 8 runs (12 atoms, 180 k-points): 10 to 50 s each on 16 vCPUs, summing to 2.8 min.", "r²SCAN+rVV10 relaxation in a fixed cell, 5 runs (6 atoms, 36 k-points, cell with vacuum): from 6 s (6 steps) to 10 s (5 steps) on 16 vCPUs, summing to 44 s.", "r²SCAN+rVV10 single point with band energies, 4 runs (6 atoms, 16 k-points, bands at 58 k-points, cell with vacuum): 6 to 19 s each on 16 vCPUs, summing to 43 s.", "r²SCAN+rVV10 single point with band energies, 2 runs (6 atoms, 16 k-points, bands at 15 k-points, cell with vacuum): 19 to 32 s each on 4 vCPUs (Intel Xeon).", "HSE06 single point with band energies (6 atoms, 36 k-points, bands at 5 k-points): 16 s on 32 vCPUs (AMD EPYC).", "HSE06 single point with band energies (12 atoms, 64 k-points, bands at 5 k-points): 41 s on 16 vCPUs (AMD EPYC).", "r²SCAN+rVV10+SOC single point with band energies (6 atoms, 12 k-points, bands at 16 k-points, cell with vacuum): 14 s on 16 vCPUs (Intel Xeon).", "Together these used 98 vCPU-minutes."]}}